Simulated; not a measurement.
{"series": "Ions by the loss of NH2 from InF₃₋ₙ(NH2)ₙ, in the gas", "what_changes": "the number of F ligands that NH2 replaces, n", "about": "These values are gathered from the members' own records, and the series may have further members that aren't given here. A pair of members is compared in the methods that have both. The methods disagree on it if two put it in opposite orders, each by more than any stated margin, and it's otherwise too close to tell if one is within that margin. Signs are counted likewise. A percentage is null where the mean size is within the margin. Agreement between methods doesn't show that they're right.", "quantities": [{"quantity": "the threshold at 0 K of dissociative attachment, with the electron on what is lost, in eV", "methods_and_checks": ["A threshold is the least energy that an electron has to bring for the parts at rest, with no barrier or resonance calculated, and a negative one means that the step gives out energy. Single points in PySCF, in a triple-zeta basis with diffuse functions (quadruple zeta for CCSD(T)), on ωB97X-D3(BJ) structures, with a shared spin–orbit shift and, unless the value is vertical, zero-point energy. A member may never have been made. Each ion has the lowest form that any start reached. Other isomers weren't searched for, and may lie lower. Thresholds of attachment aren't checked against measurements."], "members": [{"member": "e⁻ + InF2(NH2) → InF2 + NH2⁻", "ωB97M-V": 2.23, "PBE0-D3(BJ)": 2.21, "r²SCAN-D4": 2.11, "B2GP-PLYP-D3(BJ)": 2.22, "CCSD(T)": 2.24}, {"member": "e⁻ + InF(NH2)2 → InF(NH2) + NH2⁻", "ωB97M-V": 2.33, "PBE0-D3(BJ)": 2.29, "r²SCAN-D4": 2.16, "B2GP-PLYP-D3(BJ)": 2.29, "CCSD(T)": 2.3}, {"member": "e⁻ + In(NH2)3 → In(NH2)2 + NH2⁻", "ωB97M-V": 2.4, "PBE0-D3(BJ)": 2.35, "r²SCAN-D4": 2.22, "B2GP-PLYP-D3(BJ)": 2.36, "CCSD(T)": 2.37}], "agreement": {"margin": 0.05, "all methods": {"on_each_member's_sign": {"agree": 3, "disagree": 0}, "on_each_pair's_order": {"agree": 2, "disagree": 0, "too_close_to_tell": 1}}, "PBE0-D3(BJ) against ωB97M-V": {"on_each_member's_sign": {"agree": 3, "disagree": 0}, "on_each_pair's_order": {"agree": 3, "disagree": 0}, "mean_difference": -0.0367, "mean_absolute_difference_as_percent_of_the_mean_size": 1.6, "mean_absolute_difference_in_changes_between_members_as_percent_of_their_mean_size": 17.6}, "r²SCAN-D4 against ωB97M-V": {"on_each_member's_sign": {"agree": 3, "disagree": 0}, "on_each_pair's_order": {"agree": 2, "disagree": 0, "too_close_to_tell": 1}, "mean_difference": -0.157, "mean_absolute_difference_as_percent_of_the_mean_size": 6.8, "mean_absolute_difference_in_changes_between_members_as_percent_of_their_mean_size": 35.3}, "B2GP-PLYP-D3(BJ) against ωB97M-V": {"on_each_member's_sign": {"agree": 3, "disagree": 0}, "on_each_pair's_order": {"agree": 3, "disagree": 0}, "mean_difference": -0.03, "mean_absolute_difference_as_percent_of_the_mean_size": 1.3, "mean_absolute_difference_in_changes_between_members_as_percent_of_their_mean_size": 17.6}, "CCSD(T) against ωB97M-V": {"on_each_member's_sign": {"agree": 3, "disagree": 0}, "on_each_pair's_order": {"agree": 3, "disagree": 0}, "mean_difference": -0.0167, "mean_absolute_difference_as_percent_of_the_mean_size": 1.0, "mean_absolute_difference_in_changes_between_members_as_percent_of_their_mean_size": 23.5}}}, {"quantity": "the threshold at 0 K of dissociative ionisation, in eV", "methods_and_checks": ["A threshold is the least energy that an electron has to bring for the parts at rest, with no barrier or resonance calculated, and a negative one means that the step gives out energy. Single points in PySCF, in a triple-zeta basis with diffuse functions (quadruple zeta for CCSD(T)), on ωB97X-D3(BJ) structures, with a shared spin–orbit shift and, unless the value is vertical, zero-point energy. A member may never have been made. Each ion has the lowest form that any start reached. Other isomers weren't searched for, and may lie lower. The check that follows covers only the members that are marked as within it. On 16 measured thresholds of dissociative ionisation (of halomethanes, three hydrides and three carbonyls), ωB97M-V is off by a mean of 0.25 eV (2.1%), which passes the limit of 3% that was set beforehand, as do its trends."], "members": [{"member": "e⁻ + InF2(NH2) → InF2⁺ + NH2 + 2 e⁻", "ωB97M-V": 11.9, "PBE0-D3(BJ)": 11.79, "r²SCAN-D4": 11.74, "B2GP-PLYP-D3(BJ)": 11.91, "CCSD(T)": 11.96}, {"member": "e⁻ + InF(NH2)2 → InF(NH2)⁺ + NH2 + 2 e⁻", "ωB97M-V": 10.74, "PBE0-D3(BJ)": 10.59, "r²SCAN-D4": 10.55, "B2GP-PLYP-D3(BJ)": 10.71, "CCSD(T)": 10.79}, {"member": "e⁻ + In(NH2)3 → In(NH2)2⁺ + NH2 + 2 e⁻", "ωB97M-V": 9.71, "PBE0-D3(BJ)": 9.55, "r²SCAN-D4": 9.53, "B2GP-PLYP-D3(BJ)": 9.66, "CCSD(T)": 9.78}], "agreement": {"margin": 0.05, "all methods": {"on_each_member's_sign": {"agree": 3, "disagree": 0}, "on_each_pair's_order": {"agree": 3, "disagree": 0}}, "PBE0-D3(BJ) against ωB97M-V": {"on_each_member's_sign": {"agree": 3, "disagree": 0}, "on_each_pair's_order": {"agree": 3, "disagree": 0}, "mean_difference": -0.14, "mean_absolute_difference_as_percent_of_the_mean_size": 1.3, "mean_absolute_difference_in_changes_between_members_as_percent_of_their_mean_size": 2.3}, "r²SCAN-D4 against ωB97M-V": {"on_each_member's_sign": {"agree": 3, "disagree": 0}, "on_each_pair's_order": {"agree": 3, "disagree": 0}, "mean_difference": -0.177, "mean_absolute_difference_as_percent_of_the_mean_size": 1.6, "mean_absolute_difference_in_changes_between_members_as_percent_of_their_mean_size": 1.4}, "B2GP-PLYP-D3(BJ) against ωB97M-V": {"on_each_member's_sign": {"agree": 3, "disagree": 0}, "on_each_pair's_order": {"agree": 3, "disagree": 0}, "mean_difference": -0.0233, "mean_absolute_difference_as_percent_of_the_mean_size": 0.3, "mean_absolute_difference_in_changes_between_members_as_percent_of_their_mean_size": 2.7}, "CCSD(T) against ωB97M-V": {"on_each_member's_sign": {"agree": 3, "disagree": 0}, "on_each_pair's_order": {"agree": 3, "disagree": 0}, "mean_difference": 0.06, "mean_absolute_difference_as_percent_of_the_mean_size": 0.6, "mean_absolute_difference_in_changes_between_members_as_percent_of_their_mean_size": 0.9}}}, {"quantity": "the threshold at 0 K of dissociative attachment, with the electron on what remains, in eV", "methods_and_checks": ["A threshold is the least energy that an electron has to bring for the parts at rest, with no barrier or resonance calculated, and a negative one means that the step gives out energy. Single points in PySCF, in a triple-zeta basis with diffuse functions (quadruple zeta for CCSD(T)), on ωB97X-D3(BJ) structures, with a shared spin–orbit shift and, unless the value is vertical, zero-point energy. A member may never have been made. Each ion has the lowest form that any start reached. Other isomers weren't searched for, and may lie lower. Thresholds of attachment aren't checked against measurements."], "members": [{"member": "e⁻ + InF2(NH2) → InF2⁻ + NH2", "ωB97M-V": -0.26, "PBE0-D3(BJ)": -0.31, "r²SCAN-D4": -0.39, "B2GP-PLYP-D3(BJ)": -0.35, "CCSD(T)": -0.26}, {"member": "e⁻ + InF(NH2)2 → InF(NH2)⁻ + NH2", "ωB97M-V": 0.6, "PBE0-D3(BJ)": 0.55, "r²SCAN-D4": 0.43, "B2GP-PLYP-D3(BJ)": 0.52, "CCSD(T)": 0.57}, {"member": "e⁻ + In(NH2)3 → In(NH2)2⁻ + NH2", "ωB97M-V": 1.27, "PBE0-D3(BJ)": 1.2, "r²SCAN-D4": 1.05, "B2GP-PLYP-D3(BJ)": 1.18, "CCSD(T)": 1.21}], "agreement": {"margin": 0.05, "all methods": {"on_each_member's_sign": {"agree": 3, "disagree": 0}, "on_each_pair's_order": {"agree": 3, "disagree": 0}}, "PBE0-D3(BJ) against ωB97M-V": {"on_each_member's_sign": {"agree": 3, "disagree": 0}, "on_each_pair's_order": {"agree": 3, "disagree": 0}, "mean_difference": -0.0567, "mean_absolute_difference_as_percent_of_the_mean_size": 8.0, "mean_absolute_difference_in_changes_between_members_as_percent_of_their_mean_size": 1.3}, "r²SCAN-D4 against ωB97M-V": {"on_each_member's_sign": {"agree": 3, "disagree": 0}, "on_each_pair's_order": {"agree": 3, "disagree": 0}, "mean_difference": -0.173, "mean_absolute_difference_as_percent_of_the_mean_size": 24.4, "mean_absolute_difference_in_changes_between_members_as_percent_of_their_mean_size": 5.9}, "B2GP-PLYP-D3(BJ) against ωB97M-V": {"on_each_member's_sign": {"agree": 3, "disagree": 0}, "on_each_pair's_order": {"agree": 3, "disagree": 0}, "mean_difference": -0.0867, "mean_absolute_difference_as_percent_of_the_mean_size": 12.2, "mean_absolute_difference_in_changes_between_members_as_percent_of_their_mean_size": 0.7}, "CCSD(T) against ωB97M-V": {"on_each_member's_sign": {"agree": 3, "disagree": 0}, "on_each_pair's_order": {"agree": 3, "disagree": 0}, "mean_difference": -0.03, "mean_absolute_difference_as_percent_of_the_mean_size": 4.2, "mean_absolute_difference_in_changes_between_members_as_percent_of_their_mean_size": 3.9}}}]}